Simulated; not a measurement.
{"material": "amorphous La₅₉Hf₄₁ oxynitride with 28% N", "nominal_atomic_percent": {"Hf": 16.43, "La": 23.64, "N": 16.78, "O": 43.15}, "how_its_cells_were_made": "The learned potential PET-MAD-S 1.6 cooled 6 melts of about 100 atoms (starting temperature 4400 to 4500 K) at 97 to 99 K/ps, with its pressure corrected to DFT's, to 45% of their starting temperature, and then to 300 K in a few ps. VASP, in r²SCAN+rVV10 without spin, then relaxed each glass's atoms and volume at 0 K. Springs kept the hot anions from pairing. So fast a quench leaves more disorder than a real glass has, and the composition may really crystallise or unmix.", "cell": "Number 4 of 6. One cell's values scatter about the glass's.", "atoms_in_the_cell": {"Hf": 16, "La": 24, "N": 16, "O": 44}, "structure": {"method": "A learned potential's quench, last relaxed in r²SCAN+rVV10 by our DFT code.", "cubic_cell_side_angstrom": 11.629, "positions_angstrom": {"Hf": [[11.31, 7.6, 10.16], [0.53, 4.44, 10.5], [8.81, 8.77, 8.48], [10.17, 9.43, 1.51], [1.44, 6.45, 2.0], [6.28, 2.88, 7.34], [4.5, 5.16, 0.02], [10.77, 3.35, 1.94], [7.62, 9.25, 3.22], [5.39, 2.24, 10.81], [7.64, 6.2, 5.57], [2.98, 2.85, 7.69], [10.16, 6.4, 1.44], [11.53, 2.2, 8.14], [7.44, 11.39, 10.64], [10.49, 11.25, 10.54]], "La": [[0.56, 5.0, 4.96], [2.69, 2.79, 2.34], [1.75, 10.11, 2.25], [9.8, 5.35, 7.91], [4.63, 7.51, 2.58], [4.7, 11.43, 8.49], [5.7, 8.74, 6.63], [2.32, 6.18, 8.01], [10.54, 8.53, 4.84], [9.09, 3.14, 5.36], [2.1, 1.18, 10.87], [2.61, 8.72, 5.31], [4.32, 4.72, 4.92], [6.5, 3.52, 2.38], [8.41, 0.09, 7.31], [8.62, 0.67, 2.18], [4.99, 11.1, 1.57], [5.12, 0.51, 4.87], [0.34, 0.76, 5.08], [1.18, 10.32, 8.26], [5.92, 5.91, 8.8], [8.63, 2.91, 10.77], [7.48, 8.08, 0.08], [3.51, 8.28, 10.58]], "N": [[8.93, 0.7, 9.68], [8.7, 10.52, 0.35], [0.29, 0.62, 9.46], [7.22, 9.79, 9.25], [8.78, 7.78, 2.29], [4.1, 3.17, 0.44], [6.23, 9.02, 1.75], [9.58, 10.27, 3.3], [1.57, 3.38, 9.09], [0.38, 6.3, 0.09], [7.62, 4.47, 7.15], [10.58, 9.56, 9.36], [11.35, 5.31, 2.72], [7.01, 1.63, 0.45], [4.69, 2.66, 3.63], [10.34, 1.26, 6.55]], "O": [[2.79, 10.72, 9.77], [4.34, 7.56, 8.17], [5.58, 6.95, 10.9], [11.07, 3.84, 6.71], [3.85, 1.86, 9.38], [10.55, 3.58, 9.53], [9.47, 4.63, 0.74], [0.8, 3.32, 0.56], [6.16, 4.15, 10.52], [2.66, 0.55, 1.53], [2.35, 7.9, 3.13], [6.76, 11.27, 3.31], [5.58, 5.49, 1.75], [7.28, 1.84, 5.94], [6.81, 4.83, 4.44], [11.6, 10.6, 0.59], [3.38, 10.17, 6.96], [6.23, 10.93, 6.58], [5.3, 0.03, 10.85], [9.35, 7.05, 9.4], [4.71, 4.24, 7.57], [2.48, 5.08, 3.34], [4.55, 1.73, 6.8], [3.18, 6.46, 0.9], [1.5, 8.2, 9.36], [2.43, 4.32, 6.32], [6.59, 1.8, 8.94], [7.15, 8.05, 4.76], [0.26, 2.56, 3.5], [9.95, 7.96, 0.04], [4.49, 7.11, 5.11], [1.56, 1.53, 6.97], [10.1, 1.83, 0.7], [7.44, 7.27, 7.39], [3.46, 9.35, 0.97], [0.88, 7.15, 5.99], [9.02, 2.9, 3.06], [3.38, 5.64, 9.98], [0.17, 5.95, 9.03], [3.77, 10.4, 3.78], [11.61, 8.09, 2.24], [0.69, 10.08, 4.92], [9.57, 6.04, 5.47], [9.27, 9.44, 6.66]]}}, "density": {"method": "The volume that VASP's r²SCAN+rVV10 gave after the learned potential's quench.", "known_error": "It was 4% from the measured density (root mean square) in 45 oxide glasses and dense films.", "g_per_cm3": 7.51}, "thermal_conductivity": {"method": "Calculated by the harmonic theory of Allen and Feldman, in r²SCAN+rVV10 without spin, by our plane-wave PAW DFT code. That relaxed the cell's atoms again at its volume, to 0.003 eV/Å, and found its force constants by perturbation theory, at 500 eV and Γ. They were interpolated to 4×4×4 wavevectors, with the long-ranged forces of the Born charges. A mode's diffusivity sums its couplings to the others by the heat flux, and we gave that sum's delta function a Gaussian's standard deviation of 0.87 meV, which is four spacings of the lower half of the modes. The modes have Bose–Einstein statistics, and the structure is frozen at every temperature. Anharmonicity, the long free paths of sound waves, any electrons' heat and a film's interfaces are left out.", "known_error": "It usually reads low, and it failed its check on films. For about 55 bulk oxide glasses at room temperature, it gave a median 0.8 of the measured value, and 0.65 to 1.1 for eight in ten. About a quarter of those were measured as diffusivities, which we multiplied by our own heat capacities. For 19 oxide and nitride films the median was 0.8 too, but that range was 0.5 to 1.6, and it predicted the changes between one laboratory's films no better than assuming none. In–Zn and In–Ga–Zn oxides read 0.45 to 0.75, and no oxide of Hf or Zr could be checked. Other temperatures are nearly unchecked, and the cold values can be much lower still, as Si₃N₄'s was at 100 K.", "at_300_k_w_per_m_k": 0.735, "along_x_y_and_z_at_300_k_w_per_m_k": [0.767, 0.753, 0.686], "by_temperature_w_per_m_k": {"100 K": 0.411, "150 K": 0.541, "200 K": 0.632, "250 K": 0.693, "300 K": 0.735, "400 K": 0.785, "500 K": 0.812, "600 K": 0.828}}, "dielectric_response": {"method": "Perturbation theory in r²SCAN+rVV10 by our DFT code, on a shifted 2×2×2 mesh, with the ions' part from the harmonic modes at Γ. One soft mode can dominate that part in a cell.", "known_error": "These weren't themselves checked against measurements. In 356 oxide cells both constants were a median 2% above those of a method in VASP, whose static constant erred by about 25% against measured oxides. That one was 1.6 to 1.8 times too high for five of nine films with much La or Zr, and only 0.4 to 0.6 of the four highest measured constants, those of Nb₂O₅, SrTa₂O₆, LaLuO₃ and a bismuth borate.", "electronic_dielectric_constant": 5.1, "static_dielectric_constant": 28.0, "mean_born_charges_e": {"Hf": 4.51, "La": 4.14, "N": -3.24, "O": -2.72}}, "run_times": ["r²SCAN+rVV10 relaxation, perturbation theory with a field and Allen–Feldman sums in our DFT code (100 atoms): 1,920 s on 16 vCPUs (Intel Xeon)."]}